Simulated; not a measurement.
{"material": "Zr(0001) on Mo₅Si₃(101) (W₅Si₃ structure)", "family": "metal films on ceramics with which they would react", "design": {"metal": "Zr(0001)", "substrate": "Mo5Si3(101)"}, "interface": "Zr(0001) on Mo₅Si₃(101) (W₅Si₃ structure)", "metal_structure": "hcp", "model": "A clean film on a clean face, at 0 K. It is strained to a common cell with at least six of its atoms to a layer, and never to a smaller one or a multiple of that, even where the two lattices match, so it usually meets the face at many different sites. The work of adhesion is the work to part them, or twice the metal's surface energy if that is less. The contact angle follows from it by the Young–Dupré equation.", "method": "r²SCAN+rVV10 with PAW at 450 eV, in the DFT code. The learned potential PET-MAD searched for the face's reconstruction and the film's placing, and DFT relaxed the lowest that it found, with the ceramic's lower half held and the film's outer layers rigid. There is no dipole correction. Each material's crystal and surface energy, and an insulator's band edges, were calculated once beforehand, and aren't among this design's timed runs.", "check_against_measurements": {"summary": "This method failed its check. On 45 pairs that would react, changes in the work of adhesion were 1.3 J/m² from those of liquid drops, mostly read at second hand, where 0.45 was allowed and predicting none gives 0.94. Under half of the large changes had the right sign. The drops' works were divided by 0.78, for temperature. A real drop lies on the products of its reaction, while this film lies on the unreacted crystal. The angle was not scored, and the height and any barrier are unchecked.", "properties": {}}, "work_of_adhesion_J_per_m2": 3.9, "work_to_part_J_per_m2": 4.38, "work_to_part_before_sides_relax_J_per_m2": 4.88, "work_to_part_by_PET_MAD_J_per_m2": 3.92, "given_back_as_sides_relax_J_per_m2": {"film": 0.26, "ceramic": 0.24}, "contact_angle_degrees": 0, "metal_surface_energy_J_per_m2": 1.95, "ceramic_surface_energy_mean_of_both_faces_J_per_m2": 2.74, "first_layer_above_highest_ceramic_atom_angstrom": 1.91, "first_layer_to_nearest_ceramic_atom": {"Zr–Mo": {"least_angstrom": 2.55, "mean_angstrom": 2.87, "film_atoms": 12, "film_atoms_near_the_least": 5, "near_means_within_angstrom": 0.35}, "Zr–Si": {"least_angstrom": 2.61, "mean_angstrom": 2.95, "film_atoms": 12, "film_atoms_near_the_least": 9, "near_means_within_angstrom": 0.35}}, "in_the_top_angstrom_of_a_cell_of_the_bare_face": "4 Mo and 3 Si", "area_angstrom2": 103.9, "film_principal_strains": [-0.0077, -0.0363], "angle_as_laid_between_film_shortest_in_plane_bond_and_face_shortest_repeat_degrees": 11.0, "k_mesh": [3, 3, 1], "crystals": ["Mo₅Si₃ is indexed in I4/mcm, with a = 9.626 Å, c = 4.884 Å, as DFT relaxed it. It started from the Crystallography Open Database's entry 1537674, which PET-MAD relaxed first."], "structure_relaxed_by_PET_MAD": {"cell_angstrom": [[6.407, 7.184, 0.0], [-8.056, 7.184, 0.0], [0.0, 0.0, 28.329]], "elements": ["Mo", "Mo", "Si", "Si", "Mo", "Mo", "Mo", "Mo", "Si", "Si", "Mo", "Mo", "Si", "Si", "Mo", "Mo", "Mo", "Mo", "Si", "Si", "Mo", "Mo", "Mo", "Mo", "Si", "Si", "Mo", "Mo", "Si", "Si", "Mo", "Mo", "Mo", "Mo", "Si", "Si", "Mo", "Mo", "Mo", "Mo", "Si", "Si", "Mo", "Mo", "Si", "Si", "Mo", "Mo", "Mo", "Mo", "Si", "Si", "Mo", "Mo", "Mo", "Mo", "Si", "Si", "Mo", "Mo", "Si", "Si", "Mo", "Mo", "Zr", "Zr", "Zr", "Zr", "Zr", "Zr", "Zr", "Zr", "Zr", "Zr", "Zr", "Zr", "Zr", "Zr", "Zr", "Zr", "Zr", "Zr", "Zr", "Zr", "Zr", "Zr", "Zr", "Zr", "Zr", "Zr", "Zr", "Zr", "Zr", "Zr", "Zr", "Zr", "Zr", "Zr", "Zr", "Zr", "Zr", "Zr", "Zr", "Zr", "Zr", "Zr", "Zr", "Zr", "Zr", "Zr", "Zr", "Zr"], "positions_angstrom": [[0.215, 2.797, 5.5], [-0.61, 9.981, 5.5], [3.582, 5.387, 5.701], [-3.649, 5.387, 5.701], [5.658, 6.907, 6.023], [-1.574, 6.907, 6.023], [1.06, 5.315, 5.846], [0.235, 12.499, 5.846], [-2.97, 9.068, 5.702], [4.262, 9.068, 5.702], [-5.254, 10.18, 6.24], [1.978, 10.18, 6.24], [-6.472, 7.928, 6.118], [0.76, 7.928, 6.118], [-2.393, 11.458, 6.687], [-1.568, 4.274, 6.687], [-4.236, 7.41, 7.247], [2.996, 7.41, 7.247], [0.738, 3.684, 7.829], [-0.086, 10.868, 7.829], [-1.333, 8.668, 7.934], [-0.509, 1.484, 7.934], [0.332, 6.184, 8.036], [-6.899, 6.184, 8.036], [-3.673, 9.754, 8.097], [-2.848, 2.569, 8.097], [2.993, 4.809, 8.265], [-4.238, 4.809, 8.265], [4.981, 6.298, 8.513], [-2.25, 6.298, 8.513], [-6.049, 8.956, 8.852], [1.182, 8.956, 8.852], [-2.179, 11.321, 9.511], [-1.357, 4.125, 9.482], [2.098, 6.793, 9.906], [-5.175, 6.778, 9.912], [-3.155, 8.274, 10.099], [4.073, 8.318, 10.144], [-0.473, 6.935, 10.269], [-1.342, 14.06, 10.39], [-4.523, 10.544, 10.298], [2.671, 10.513, 10.301], [1.22, 4.417, 10.384], [0.356, 11.584, 10.377], [-0.081, 2.207, 10.551], [-0.93, 9.406, 10.59], [4.057, 5.725, 11.155], [-3.185, 5.702, 11.091], [-5.842, 8.843, 11.587], [1.298, 8.845, 11.67], [-1.891, 12.443, 12.416], [-0.889, 5.15, 11.927], [-3.014, 10.037, 12.256], [-2.169, 3.051, 12.27], [-1.27, 7.596, 12.55], [-0.432, 0.673, 12.687], [2.911, 4.026, 12.85], [-4.554, 4.005, 12.662], [1.386, 6.086, 12.534], [-5.902, 6.188, 12.503], [-3.793, 7.667, 12.663], [3.328, 7.815, 12.622], [0.494, 3.302, 12.885], [-0.586, 10.366, 12.976], [6.074, 9.338, 15.182], [3.995, 6.751, 14.929], [8.206, 11.817, 15.262], [5.379, 12.478, 14.646], [3.153, 9.857, 14.826], [7.316, 14.958, 14.706], [2.425, 13.029, 14.676], [0.285, 10.818, 15.35], [4.253, 15.605, 14.961], [1.005, 16.03, 14.491], [-0.952, 13.536, 14.971], [3.33, 18.358, 14.926], [7.865, 10.007, 17.672], [5.674, 7.666, 17.674], [10.019, 12.476, 17.69], [6.892, 13.171, 17.601], [4.834, 10.773, 17.575], [2.648, 8.302, 17.516], [3.874, 13.698, 17.558], [1.796, 11.35, 17.69], [5.978, 16.091, 17.676], [2.819, 16.646, 17.582], [0.806, 14.251, 17.473], [-1.421, 11.864, 17.682], [6.171, 9.452, 20.26], [4.036, 7.057, 20.26], [8.307, 11.847, 20.26], [5.225, 12.446, 20.26], [3.089, 10.051, 20.26], [7.361, 14.84, 20.26], [2.143, 13.044, 20.26], [0.008, 10.649, 20.26], [4.279, 15.439, 20.26], [1.197, 16.038, 20.26], [-0.939, 13.643, 20.26], [3.333, 18.432, 20.26], [7.91, 10.051, 22.829], [5.775, 7.656, 22.829], [10.046, 12.446, 22.829], [6.964, 13.044, 22.829], [4.828, 10.65, 22.829], [2.693, 8.255, 22.829], [3.882, 13.643, 22.829], [1.747, 11.248, 22.829], [6.018, 16.038, 22.829], [2.936, 16.636, 22.829], [0.8, 14.242, 22.829], [-1.335, 11.847, 22.829]]}, "structure_relaxed_by_DFT": {"cell_angstrom": [[6.407, 7.184, 0.0], [-8.056, 7.184, 0.0], [0.0, 0.0, 28.329]], "elements": ["Mo", "Mo", "Si", "Si", "Mo", "Mo", "Mo", "Mo", "Si", "Si", "Mo", "Mo", "Si", "Si", "Mo", "Mo", "Mo", "Mo", "Si", "Si", "Mo", "Mo", "Mo", "Mo", "Si", "Si", "Mo", "Mo", "Si", "Si", "Mo", "Mo", "Mo", "Mo", "Si", "Si", "Mo", "Mo", "Mo", "Mo", "Si", "Si", "Mo", "Mo", "Si", "Si", "Mo", "Mo", "Mo", "Mo", "Si", "Si", "Mo", "Mo", "Mo", "Mo", "Si", "Si", "Mo", "Mo", "Si", "Si", "Mo", "Mo", "Zr", "Zr", "Zr", "Zr", "Zr", "Zr", "Zr", "Zr", "Zr", "Zr", "Zr", "Zr", "Zr", "Zr", "Zr", "Zr", "Zr", "Zr", "Zr", "Zr", "Zr", "Zr", "Zr", "Zr", "Zr", "Zr", "Zr", "Zr", "Zr", "Zr", "Zr", "Zr", "Zr", "Zr", "Zr", "Zr", "Zr", "Zr", "Zr", "Zr", "Zr", "Zr", "Zr", "Zr", "Zr", "Zr", "Zr", "Zr"], "positions_angstrom": [[0.215, 2.797, 5.5], [-0.61, 9.981, 5.5], [3.582, 5.387, 5.701], [-3.649, 5.387, 5.701], [5.658, 6.907, 6.023], [-1.574, 6.907, 6.023], [1.06, 5.315, 5.846], [0.235, 12.499, 5.846], [-2.97, 9.068, 5.702], [4.262, 9.068, 5.702], [-5.254, 10.18, 6.24], [1.978, 10.18, 6.24], [-6.472, 7.928, 6.118], [0.76, 7.928, 6.118], [-2.393, 11.458, 6.687], [-1.568, 4.274, 6.687], [-4.236, 7.41, 7.247], [2.996, 7.41, 7.247], [0.738, 3.684, 7.829], [-0.086, 10.868, 7.829], [-1.333, 8.668, 7.934], [-0.509, 1.484, 7.934], [0.332, 6.184, 8.036], [-6.899, 6.184, 8.036], [-3.673, 9.754, 8.097], [-2.848, 2.569, 8.097], [2.993, 4.809, 8.265], [-4.238, 4.809, 8.265], [4.981, 6.298, 8.513], [-2.25, 6.298, 8.513], [-6.049, 8.956, 8.852], [1.182, 8.956, 8.852], [-2.195, 11.314, 9.523], [-1.352, 4.11, 9.501], [2.064, 6.781, 9.901], [-5.196, 6.764, 9.893], [-3.178, 8.253, 10.094], [4.046, 8.289, 10.133], [-0.494, 6.92, 10.283], [-1.346, 14.04, 10.395], [-4.532, 10.521, 10.284], [2.663, 10.498, 10.294], [1.208, 4.382, 10.398], [0.332, 11.564, 10.408], [-0.112, 2.177, 10.553], [-0.942, 9.376, 10.576], [4.047, 5.691, 11.102], [-3.214, 5.674, 11.08], [-5.855, 8.825, 11.572], [1.302, 8.825, 11.632], [-1.918, 12.461, 12.463], [-0.889, 5.136, 11.93], [-3.019, 10.02, 12.221], [-2.186, 3.043, 12.258], [-1.272, 7.584, 12.574], [-0.437, 0.682, 12.71], [2.924, 4.018, 12.843], [-4.58, 3.973, 12.656], [1.407, 6.076, 12.492], [-5.913, 6.202, 12.486], [-3.79, 7.644, 12.64], [3.327, 7.802, 12.614], [0.494, 3.279, 12.873], [-0.635, 10.331, 12.985], [6.05, 9.293, 15.154], [4.004, 6.672, 14.869], [8.189, 11.766, 15.245], [5.379, 12.486, 14.645], [3.13, 9.789, 14.771], [7.327, 14.921, 14.706], [2.437, 12.996, 14.647], [0.282, 10.788, 15.319], [4.258, 15.575, 14.971], [0.986, 16.01, 14.445], [-0.958, 13.519, 15.008], [3.304, 18.312, 14.935], [7.835, 9.935, 17.619], [5.621, 7.664, 17.616], [9.998, 12.487, 17.653], [6.848, 13.192, 17.553], [4.835, 10.791, 17.525], [2.622, 8.312, 17.478], [3.854, 13.681, 17.522], [1.791, 11.376, 17.623], [5.961, 16.09, 17.638], [2.762, 16.644, 17.525], [0.812, 14.257, 17.417], [-1.456, 11.858, 17.649], [6.173, 9.417, 20.232], [4.037, 7.022, 20.232], [8.309, 11.812, 20.232], [5.227, 12.41, 20.232], [3.091, 10.016, 20.232], [7.363, 14.805, 20.232], [2.145, 13.009, 20.232], [0.01, 10.614, 20.232], [4.281, 15.404, 20.232], [1.199, 16.002, 20.232], [-0.937, 13.608, 20.232], [3.335, 18.397, 20.232], [7.912, 10.016, 22.801], [5.777, 7.621, 22.801], [10.048, 12.41, 22.801], [6.966, 13.009, 22.801], [4.83, 10.614, 22.801], [2.695, 8.22, 22.801], [3.884, 13.608, 22.801], [1.749, 11.213, 22.801], [6.02, 16.003, 22.801], [2.938, 16.601, 22.801], [0.802, 14.206, 22.801], [-1.333, 11.812, 22.801]]}, "work_of_adhesion_is_capped": "The calculated work to part is larger than the metal's own work of cohesion, so the work of adhesion is the latter. The work to part is the interface's, and a margin of under about 0.1 J/m² doesn't settle which would break first.", "notes_on_the_results": {"warnings": ["By PET-MAD's energies of known phases, these two would react, by 0.32 eV an atom. This is their contact before any new phase has grown."]}, "run_times": ["search of a film's placings with PET-MAD (112 atoms): 80 s on 16 vCPUs (AMD EPYC).", "r²SCAN+rVV10 relaxation of a slab, 5 runs (48 to 112 atoms): 56 to 621 s each on 16 vCPUs (Intel Xeon)."]}